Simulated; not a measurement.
{"formula": "Hf3Ge2", "space_group": "P4/mbm", "property": "relaxed structure and ground state", "method": {"name": "rev-vdW-DF2", "program": "VASP 6.6.1", "in_general": "The crystal is relaxed with density functional theory in VASP, a plane-wave PAW code, using rev-vdW-DF2, a nonlocal van der Waals functional, with spin. DFT starts from a learned potential's guess (PET-MAD or PET-OMat) where that lies near the starting structure, and from the starting structure too where the guess goes far. A few collinear magnetic orders are tried wherever a moment survives, and the relaxation keeps the starting symmetry unless such an order lowers it. All this is at 0 K, for perfectly ordered crystals, without zero-point energy, spin–orbit coupling or a Hubbard U. VASP gives the energies, forces and stresses, and our own optimiser moves the atoms and the cell, with the stress corrected for the finite cutoff."}, "values": {"volume_Å3_per_atom": 18.62, "density_g_per_cm3": 12.14, "formation_energy_eV_per_atom": -0.709, "band_gap_eV": 0.0, "magnetic_order": "none"}, "structure": {"cell": {"a": 7.118, "c": 3.674}, "sites": [["Hf", "2a", 0, 0, 0], ["Hf", "4h", 0.17, 0.67, 0.5], ["Ge", "4g", 0.3688, 0.8688, 0]], "relaxed_in": "rev-vdW-DF2", "starting_structure": "a calculated one from the Materials Project", "before_relaxation": {"space_group": "P4/mbm", "cell": {"a": 7.1, "c": 3.701}, "sites": [["Hf", "2a", 0, 0, 0], ["Hf", "4h", 0.17, 0.67, 0.5], ["Ge", "4g", 0.3695, 0.8695, 0]]}}, "notes_on_the_results": {"notes": ["Relaxed Hf₃Ge₂: space group P4/mbm, 10 atoms in the primitive cell, 18.62 Å³ per atom, 12.14 g/cm³", "Neighbours: Hf1 has 4 Ge at 2.79 Å and 10 Hf (8 at 3.22 and 2 at 3.67 Å). Hf2 has 6 Ge (2 at 2.72 and 4 at 2.84 Å) and 5 Hf (4 at 3.22 and 1 at 3.42 Å). Ge has 1 Ge at 2.64 Å and 8 Hf (2 at 2.72, 2 at 2.79 and 4 at 2.84 Å).", "Formation energy: −0.709 eV per atom, from hcp Hf (space group P6_3/mmc) and Ge (space group Fd-3m).", "Magnetism: no moments. No lower state came from starting with parallel spins.", "Band gap (rev-vdW-DF2): none, so it is a metal. The density of states at the Fermi level, averaged over about 0.1 eV, is 0.71 per eV per atom."]}, "run_times": {"this_calculation": ["VASP, rev-vdW-DF2 single point, 4 runs (10 atoms): from 46 s (24 k-points, spin-polarised, light settings) to 7.2 min (160 k-points, spin-polarised, light settings) on 16 vCPUs (AMD EPYC), summing to 12 min.", "The learned potential PET-OMat, finite-difference Hessian to precondition DFT's relaxation (10 atoms): 11 s on 4 vCPUs (AMD EPYC).", "VASP, rev-vdW-DF2 relaxation (10 atoms, 108 k-points, 4 steps): 9.7 min on 16 vCPUs (AMD EPYC).", "VASP, rev-vdW-DF2 single point with band energies (10 atoms, 224 k-points, bands at 74 k-points): 5.6 min on 16 vCPUs (AMD EPYC).", "Together these used 7.2 vCPU-hours."]}}